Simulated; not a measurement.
{"formula": "Li3OBr", "space_group": "Pm-3m", "property": "Bader charges", "method": {"name": "r²SCAN, with Bader's analysis of the density", "program": "our DFT code", "known_error": "In our tests on over 100 crystals, our DFT code's and VASP's mean charges of an element differed by 0.01 e in the median, and by about 0.3 e at most, in perchlorates, where our DFT code's match a calculation with all the electrons."}, "notes": ["A Bader charge is not an oxidation state: in a salt it's usually smaller, and in an alloy it also counts how the atoms share the space.", "Our own script averages the atoms' charges, and gives any maximum of the density on a bond between two like atoms of a non-metal or metalloid to those atoms.", "The remaining notes are on the crystal's structure and ground state.", "The gap in r²SCAN is typically 20 to 30% too narrow, by our tests."], "values": {"mean_charges_e": {"Li": 0.89, "O": -1.73, "Br": -0.95}, "mean_basin_volumes_Å3": {"Li": 3.3, "O": 18.6, "Br": 33.3}}, "structure": {"cell": {"a": 3.953}, "sites": [["Li", "3c", 0, 0.5, 0.5], ["O", "1b", 0.5, 0.5, 0.5], ["Br", "1a", 0, 0, 0]], "relaxed_in": "r²SCAN", "starting_structure": "a calculated one from the Materials Project"}, "ground_state": {"method": "r²SCAN", "program": "our DFT code", "energy_above_hull_meV_per_atom": 40, "magnetic_order": "none"}, "run_times": {"this_property": ["Our DFT code, r²SCAN single point with Bader charges (5 atoms, 686 k-points): 3 s on 4 vCPUs (AMD EPYC)."]}}